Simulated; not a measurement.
{"formula": "C2F4", "space_group": "P2_1/c", "property": "effective masses", "method": {"name": "r²SCAN+rVV10 without spin–orbit coupling or phonons, as the bare bands' conductivity masses, averaged over each edge's carriers at 300 K", "program": "The DFT code and BoltzTraP2 26.3.1"}, "notes": ["A carrier's mass is the harmonic mean over directions.", "The distance to the next band is the least at one k-point, among the states within 0.1 eV of the edge.", "The remaining notes are on the crystal's structure and ground state.", "In a crystal of molecules, the gap in r²SCAN+rVV10 was typically 35 to 45% narrower than by G₀W₀ in our tests."], "caution": "Some of these results are doubtful; see the notes after them.", "structure": {"cell": {"a": 4.345, "b": 5.9, "c": 6.163, "beta": 117.75}, "sites": [["C", "4e", 0.1196, 0.0299, 0.1107], ["F", "4e", 0.0987, 0.5178, 0.8121], ["F", "4e", 0.4017, 0.1445, 0.1523]], "relaxed_in": "r²SCAN+rVV10", "starting_structure": "a calculated one from the Materials Cloud three-dimensional crystals database, as copied in the data set Massive Atomic Diversity"}, "values": {"electron_mass_mₑ": 1.6, "electron_masses_by_direction_mₑ": {"along b": 0.96, "at 26° from the normal to the bc plane": 2.0, "at 26° from c": 2.6}, "electron_density_of_states_mass_mₑ": 1.7, "effective_density_of_conduction_states_at_300_K_per_cm3": 5.7e+19, "conduction_bottom_at": "Γ", "distance_to_the_next_conduction_band_eV": 0.35, "hole_mass_mₑ": 5.4, "hole_masses_by_direction_mₑ": {"at 4° from c": 3.6, "along b": 3.9, "at 4° from the normal to the bc plane": 46}, "hole_density_of_states_mass_mₑ": 7.3, "effective_density_of_valence_states_at_300_K_per_cm3": 5e+20, "valence_top_at": "Γ", "distance_to_the_next_valence_band_eV": 0.29}, "ground_state": {"method": "r²SCAN+rVV10", "program": "dft", "energy_above_hull_meV_per_atom": 428, "magnetic_order": "none"}, "notes_on_the_results": {"notes": ["The remaining notes are on the crystal's structure and ground state.", "Another structure of this formula, one from the Materials Project in space group P-1, made of separate C₃F₆ molecules, lies 155 meV per atom below the crystal."], "on_the_method": {"known_error": "We have no test on crystals of molecules or on bands as narrow as its holes', whose masses depend strongly on the functional, and whose real carriers often hop as small polarons."}}, "run_times": {"this_property": ["r²SCAN+rVV10 single point with band energies, 5 runs (12 atoms, 72 k-points): from 3 s (bands at 126 k-points) to 7 s (bands at 320 k-points) on 16 vCPUs (AMD EPYC), summing to 22 s.", "BoltzTraP2, band interpolation and Boltzmann transport (12 atoms, 4 bands, 512 irreducible k-points): 10 s on 4 vCPUs (AMD EPYC).", "Together these used 6.5 vCPU-minutes."]}}